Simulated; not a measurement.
{"formula": "C6H6N2OS2", "space_group": "P2_1", "property": "refractive index and optical absorption", "method": {"name": "r²SCAN+rVV10 by independent particles, moved to HSE06's gap, without excitons, local fields, phonons or spin–orbit coupling", "program": "dft", "known_error": "In our tests on three crystals of molecules or rare-gas atoms the refractive index was 6 to 9% too high, partly because their relaxed cells are denser than the measured ones."}, "notes": ["Local fields, which are strong in a molecule or a molecular ion, would lower the index most along its bonds, and can halve the birefringence, though they hardly changed a carbonate's.", "The onsets rest on HSE06's gap, which is too narrow in such crystals, and leave out excitons, which lower a real edge and so take back much of that error, or reverse it. In our two tests, that gap lay 0.3 and 0.4 eV above the measured edge of absorption.", "Coordinates of k are in the reciprocal axes of the conventional cell."], "caution": "The crystal's structure or ground state is in some doubt; see the notes after the results.", "structure": {"cell": {"a": 9.008, "b": 4.686, "c": 10.003, "beta": 116.41}, "sites": [["C", "2a", 0.0737, 0, 0.2836], ["C", "2a", 0.1101, 0.9271, 0.4289], ["C", "2a", 0.1596, 0.8737, 0.2111], ["C", "2a", 0.2316, 0.7253, 0.5071], ["C", "2a", 0.2817, 0.6679, 0.2909], ["C", "2a", 0.3164, 0.5957, 0.4372], ["H", "2a", 0.0208, 0.6585, 0.7757], ["H", "2a", 0.0427, 0.03, 0.4824], ["H", "2a", 0.0502, 0.1238, 0.0269], ["H", "2a", 0.2049, 0.9112, 0.0277], ["H", "2a", 0.2608, 0.6709, 0.6213], ["H", "2a", 0.4111, 0.4375, 0.4958], ["O", "2a", 0.3157, 0.9185, 0.8849], ["N", "2a", 0.1185, 0.9423, 0.0652], ["N", "2a", 0.4721, 0.2363, 0.7796], ["S", "2a", 0.3322, 0.2005, 0.826], ["S", "2a", 0.3903, 0.4882, 0.207]], "relaxed_in": "r²SCAN+rVV10", "starting_structure": "a measured one from the Crystallography Open Database"}, "values": {"refractive_index_at_long_wavelengths": 1.93, "electronic_permittivity": 3.76, "refractive_index_at_589_nm": 2.04, "refractive_index_at_589_nm_by_polarisation": {"along b": 1.83, "at 49° from c": 1.88, "at 22° from a": 2.42}, "birefringence_at_long_wavelengths": 0.434, "birefringence_at_589_nm": 0.582, "abbe_number": null, "onset_of_direct_absorption_at_1_per_μm_eV": 2.68, "onset_above_band_gap_eV": 0.02, "onset_of_direct_absorption_at_10_per_μm_eV": 3.55, "direct_absorption_at_589_nm_per_μm": 0, "efficiency_of_an_ideal_solar_cell_0.5_μm_thick_by_direct_absorption_percent": 8.0}, "ground_state": {"method": "r²SCAN+rVV10", "program": "dft", "energy_above_hull_meV_per_atom": 271, "magnetic_order": "none"}, "notes_on_the_results": {"notes": ["Every transition is moved up by 0.74 eV, which makes the least direct gap 2.67 eV, as in HSE06. The band gap in HSE06 is 2.65 eV, and without phonons nothing is absorbed between the two.", "The transition across r²SCAN+rVV10's least direct gap, at a point near k = (0.31, 0, −0.59), is weak: its Kane energy 2|p|²/m is 0.05 eV, as a mean over polarisations. The first transition at that point whose mean Kane energy is 1 eV or more lies 2.50 eV higher.", "Some polarisation reaches 1 per μm at 2.67 eV, and at 2.91 eV all of them do, a spread of 0.24 eV. The first polarisation lies along b and the last at 52° from c, 90° apart.", "Up to 10 eV, the mean ε₂, smoothed by 0.1 eV, has 8 peaks, of which the lowest in energy and the most prominent are 1.2 at 3.0 eV, 6.7 at 3.6 eV, 5.3 at 5.6 eV and 2.8 at 6.4 eV.", "The mean index rises by 0.1352 from 656 to 486 nm, for an Abbe number of 7.7, which doesn't count, since the crystal absorbs at or near those wavelengths.", "The mean indices, the absorption, its onsets and the efficiency are from n and k averaged over the three principal polarisations, whose permittivities are the eigenvalues of the complex tensor. The electronic permittivity is the mean of those eigenvalues in the static limit, and so needn't be the mean index squared.", "Sunlight (AM1.5G) offers 4.5 mA/cm² above the band gap of 2.65 eV, of which a film 500 nm thick on a mirror, with no reflection at its front, absorbs 3.7. With only the radiative loss of a perfect absorber with that gap, a film's efficiency would be 8.0%.", "The remaining notes are on the crystal's structure and ground state.", "Its volume ends 6% smaller than in the measured structure from which it began. The calculation leaves out thermal and zero-point expansion.", "In our tests on crystals of molecules, so narrow a gap in r²SCAN+rVV10 was typically 25 to 40% narrower than HSE06's, which may itself be too narrow."]}, "run_times": {"this_property": ["HSE06 single point with band energies (34 atoms, 45 k-points, bands at 9 k-points): 32 s on 16 vCPUs (AMD EPYC).", "r²SCAN+rVV10 single point with independent-particle optics (34 atoms, 48 k-points, 146 bands, k·p interpolation between the k-points): 65 s on 16 vCPUs (Intel Xeon).", "r²SCAN+rVV10 single point with independent-particle optics (34 atoms, 48 k-points, 1 k-point for the optics, 46 empty bands): 26 s on 16 vCPUs (Intel Xeon).", "Together these used 33 vCPU-minutes."]}}